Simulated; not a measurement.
{"formula": "CaNiPt3O8", "space_group": "R-3m", "property": "effective masses", "method": {"name": "r²SCAN+U without spin–orbit coupling or phonons, as the bare bands' conductivity masses, averaged over each edge's carriers at 300 K", "program": "The DFT code and BoltzTraP2 26.3.1"}, "notes": ["A carrier's mass is the harmonic mean over directions.", "The distance to the next band is the least at one k-point, among the states within 0.1 eV of the edge.", "The masses are averaged over magnetic domains.", "The moments are held in their order, which a real crystal may have lost at 300 K. Another order, even of nearly the same energy, can halve or double a heavy mass.", "These masses can depend strongly on the U, and with the same U two codes differed by a quarter in one of our tests. Real carriers in such a crystal may hop as small polarons, which are left out.", "The remaining notes are on the crystal's structure and ground state.", "In our tests on oxides of divalent Mn or Ni, the gap in r²SCAN with a U was mostly too narrow, by up to 1.8 eV.", "r²SCAN+U can choose the wrong magnetic order, or give one to a crystal that really has none."], "caution": "Some of these results are doubtful; see the notes after them.", "structure": {"cell": {"a": 6.175, "c": 16.236}, "sites": [["Ca", "3a", 0, 0, 0], ["Ni", "3b", 0, 0, 0.5], ["Pt", "9d", 0.5, 0, 0.5], ["O", "6c", 0, 0, 0.2259], ["O", "18h", 0.1607, 0.8393, 0.1036]], "relaxed_in": "r²SCAN+U (U = 2.4 eV on Ni)", "starting_structure": "a calculated one, made by putting other elements into a structure from the Materials Project or the Crystallography Open Database and relaxing it with the learned potential PET-OMat"}, "values": {"electron_mass_mₑ": 2.0, "electron_masses_by_direction_mₑ": {"in the ab plane": 1.7, "along c": 3.5}, "electron_density_of_states_mass_mₑ": 6.2, "effective_density_of_conduction_states_at_300_K_per_cm3": 3.9e+20, "distance_to_the_next_conduction_band_of_its_spin_eV": 0.0, "hole_mass_mₑ": 4.4, "hole_masses_by_direction_mₑ": {"in the ab plane": 3.7, "along c": 6.8}, "hole_density_of_states_mass_mₑ": 8.1, "effective_density_of_valence_states_at_300_K_per_cm3": 5.7e+20, "distance_to_the_next_valence_band_of_its_spin_eV": 0.0}, "ground_state": {"method": "r²SCAN+U", "program": "dft", "energy_above_hull_meV_per_atom": 12, "magnetic_order": "antiferromagnetic"}, "notes_on_the_results": {"notes": ["The magnetic cell is twice as large as the crystal's primitive cell. That folds the bands, so the next band can be the same one, brought from another wavevector."], "on_the_method": {"known_error": "We have no test on magnets or on bands as narrow as its holes', whose masses depend strongly on the functional and the U, and whose real carriers often hop as small polarons."}}, "run_times": {"this_property": ["r²SCAN+U single point with band energies, 7 runs (26 atoms, 108 k-points, spin-polarised): from 28 s (bands at 50 k-points) to 3.4 min (bands at 269 k-points) on 16 vCPUs (AMD EPYC), summing to 12 min.", "BoltzTraP2, band interpolation and Boltzmann transport (26 atoms, 20 bands, 821 irreducible k-points): 51 s on 4 vCPUs (AMD EPYC).", "Together these used 3.3 vCPU-hours."]}}